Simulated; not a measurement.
{"formula": "Be2SnSiAs4", "space_group": "I-4", "property": "refractive index and optical absorption", "method": {"name": "r²SCAN by independent particles, moved to HSE06's gap, without excitons, local fields, phonons or spin–orbit coupling", "program": "dft", "known_error": "In our tests on 54 crystals with direct gaps over 1.2 eV, it missed the refractive index measured below the gap by 3% on average, while Abbe numbers were about a quarter too high, and absorption near the edge was often only half the measured."}, "notes": ["The onsets share the error of HSE06's gap. In our tests on 150 semiconductors to which it gave 1 to 4 eV, HSE06 missed the measured gap by 0.3 eV on average, and was up to about 1 eV too narrow in ionic ones.", "Coordinates of k are in the reciprocal axes of the conventional cell.", "The remaining notes are on the crystal's structure and ground state.", "With spin–orbit coupling a gap in r²SCAN is usually too narrow, so it needn't be nearer the real one than the gap without."], "caution": "Some of these results are doubtful; see the notes after them.", "structure": {"cell": {"a": 5.474, "c": 10.973}, "sites": [["Be", "2a", 0, 0, 0], ["Be", "2c", 0, 0.5, 0.25], ["Sn", "2b", 0, 0, 0.5], ["Si", "2d", 0, 0.5, 0.75], ["As", "8g", 0.2162, 0.2299, 0.1322]], "relaxed_in": "r²SCAN", "starting_structure": "a calculated one from the Open Quantum Materials Database"}, "values": {"refractive_index_at_long_wavelengths": 3.2, "electronic_permittivity": 10.2, "refractive_index_at_589_nm": 3.68, "refractive_index_at_589_nm_by_polarisation": {"across c": 3.72, "along c": 3.58}, "birefringence_at_long_wavelengths": 0.087, "birefringence_at_589_nm": 0.139, "abbe_number": null, "onset_of_direct_absorption_at_1_per_μm_eV": 1.99, "onset_above_band_gap_eV": 0.68, "onset_of_direct_absorption_at_10_per_μm_eV": 2.74, "direct_absorption_at_589_nm_per_μm": 1.3, "efficiency_of_an_ideal_solar_cell_0.5_μm_thick_by_direct_absorption_percent": 15.3}, "ground_state": {"method": "r²SCAN", "program": "dft", "energy_above_hull_meV_per_atom": 14, "magnetic_order": "none"}, "notes_on_the_results": {"notes": ["Every transition is moved up by 0.30 eV, which makes the least direct gap 1.69 eV, as in HSE06. The band gap in HSE06 is 1.31 eV, and without phonons nothing is absorbed between the two.", "The transition across r²SCAN's least direct gap, at a point near k = (0, 0, 0.07), is weak: its Kane energy 2|p|²/m is 0.70 eV, as a mean over polarisations (1.1 across c and 0.00 along c). That is summed over the 2 transitions within about 0.03 eV of the lowest. The first transition at that point whose mean Kane energy is 1 eV or more lies 0.81 eV higher.", "Direct absorption that is under 1 per μm, but can still matter in a thick piece, begins at the least direct gap of 1.69 eV.", "Some polarisation reaches 1 per μm at 1.84 eV, and at 2.25 eV all of them do, a spread of 0.41 eV. By axis, it is first reached at 1.84 eV across c and 2.25 eV along c.", "Up to 9 eV, the mean ε₂, smoothed, has peaks of 11 at 3.1 eV and 22 at 4.9 eV.", "Light of 589 nm lies above the direct gap, so the index there is the real part of a complex one, which we haven't tested and which can change fast with the wavelength. The mean index rises by 0.5064 from 656 to 486 nm, for an Abbe number of 5.3, which doesn't count, since the crystal absorbs at or near those wavelengths.", "Sunlight (AM1.5G) offers 35.6 mA/cm² above the band gap of 1.31 eV, of which a film 500 nm thick on a mirror, with no reflection at its front, absorbs 16.8. With only the radiative loss of a perfect absorber with that gap, a film's efficiency would be 15.3%. That counts only direct absorption. With so indirect a gap a real film also absorbs with a phonon's help, as silicon does, and could be far more efficient.", "Spin–orbit coupling, which is left out, narrows the least direct gap by 0.12 eV, and may move the onsets by as much.", "The remaining notes are on the crystal's structure and ground state.", "At its size, the gap in r²SCAN is typically 20 to 40% too narrow, by our tests, and can be under half the real one."]}, "run_times": {"this_property": ["HSE06 single point with band energies (8 atoms, 5×5×5 k-mesh, bands at 4 k-points): 79 s on 16 vCPUs (Intel Xeon).", "r²SCAN single point with independent-particle optics, 2 runs (8 atoms, 5×5×5 k-mesh): 13 s (1 k-point for the optics, 12 empty bands) and 2.0 min (32 empty bands) on 4 vCPUs.", "Together these used 30 vCPU-minutes."]}}